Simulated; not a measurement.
{"formula": "MnCoSn4", "space_group": "I4/m", "property": "electric field gradients and quadrupole couplings", "method": {"name": "r²SCAN", "program": "dft", "known_error": "In our tests on 74 crystals, none a known magnet or with a U, 83 quadrupole couplings lay typically 10% from the measured ones, but small ones can be far off, and in four salts with nearly degenerate d orbitals Fe's Mössbauer splittings were mostly 1.6 to 3 times too large."}, "notes": ["The gradients are for atoms at rest. Vzz is the tensor's principal value of largest size. A coupling is the size of eQVzz/h, for the isotope's tabulated quadrupole moment Q (Stone, IAEA, INDC(NDS)-0833, 2021). A site's number counts its element's sites in the structure's order.", "Spin–orbit coupling is left out, which can move the gradients at and beside Sn. In our tests it moved some heavy elements' by next to nothing, and Bi's in Bi₂Se₃ by over half.", "The gradients are those of the magnetic state, whose order, uneven filling of the orbitals or slight distortion can give a site a gradient or an asymmetry that the structure's symmetry forbids. Where it makes a site's atoms differ, the largest is given. An NQR line leaves out the hyperfine field of that order, which would split it.", "The remaining notes are on the crystal's structure and ground state.", "r²SCAN puts the magnetic metals Cr, Fe and Co too low in energy beside many of their compounds, so one that has been made can seem unstable, most of all where that element is among its competing phases. r²SCAN puts grey tin, the reference for Sn, about 0.1 eV per atom too far below white tin, the metal (against the real difference in Mehl et al., arXiv:2010.07168). So a metal's formation energy can be about 0.1 eV too high for each Sn atom, as our fit to measured intermetallics also finds, with a wide scatter. That changes its energy above the hull only where elemental Sn is a competing phase.", "r²SCAN can give a metal moments that are too large, or that the real one lacks, and can choose the wrong order."], "caution": "Some of these results are doubtful; see the notes after them.", "structure": {"cell": {"a": 6.48, "c": 11.56}, "sites": [["Mn", "2a", 0, 0, 0], ["Mn", "2b", 0, 0, 0.5], ["Co", "4e", 0, 0, 0.2337], ["Sn", "16i", 0.1581, 0.333, 0.3644]], "relaxed_in": "r²SCAN", "starting_structure": "a calculated one from the Alexandria database"}, "values": {"sites": {"Mn1": {"Vzz_1e21_V_per_m2": -5.79, "asymmetry": 0.0, "isotope": "55Mn", "quadrupole_coupling_size_MHz": 46.2, "highest_NQR_line_MHz": 13.8}, "Mn2": {"Vzz_1e21_V_per_m2": -1.61, "asymmetry": 0.0, "isotope": "55Mn", "quadrupole_coupling_size_MHz": 12.8, "highest_NQR_line_MHz": 3.85}, "Co": {"Vzz_1e21_V_per_m2": 0.64, "asymmetry": 0.0, "Vzz_axis": "along c (towards a neighbouring Mn)", "isotope": "59Co", "quadrupole_coupling_size_MHz": 6.53, "highest_NQR_line_MHz": 1.4}, "Sn": {"Vzz_1e21_V_per_m2": -9.26, "asymmetry": 0.15}}}, "ground_state": {"method": "r²SCAN", "program": "dft", "energy_above_hull_meV_per_atom": 136, "magnetic_order": "ferrimagnetic"}, "notes_on_the_results": {"notes": ["By Löwdin's projections, Co's d orbitals hold 7.99 electrons, and dxy + dx²−y² − (dxz + dyz)/2 − dz² is +0.02, with z along the axis of Vzz. These counts move charge from anions to cations, so they compare only between sites with like neighbours, and to about 0.03 electron. A positive imbalance makes Vzz more positive, but uneven p orbitals, which aren't counted, often outweigh it.", "At Mn1, Mn2 and Sn, a coarser mesh of k-points may change the gradient by up to a quarter, or by 0.04 × 10²¹ V/m² where it is small.", "The remaining notes are on the crystal's structure and ground state.", "The crystal's relaxation began in space group I4/mcm with 12 atoms in the primitive cell, and didn't keep that symmetry.", "Another structure of this formula, one from the Materials Project in space group I422, lies 10 meV per atom below the crystal.", "Against the structure on which the magnetic orders were first compared, the lowest one's relaxation strains the crystal by up to 2.1% and shifts atoms by up to 0.18 Å."]}, "run_times": {"this_property": ["r²SCAN single point with electric field gradients, 2 runs (12 atoms, spin-polarised): 55 s (432 k-points) and 84 s (800 k-points) on 16 vCPUs (AMD EPYC).", "r²SCAN single point (12 atoms, 432 k-points, spin-polarised): 63 s on 16 vCPUs (AMD EPYC).", "Together these used 54 vCPU-minutes."]}}